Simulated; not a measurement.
{"formula": "Hf2ZrAs", "space_group": "Cmcm", "property": "optical response and colour of a metal", "method": {"name": "r²SCAN", "program": "dft", "known_error": "In our tests on 21 metals, its reflectance near 633 nm missed the measured one by 4 percentage points in the median, but by 19 to 28 in copper, TiN and AuAl₂, and in an earlier test by 38 in VN."}, "notes": ["The spectrum is that of independent particles, without local fields or spin–orbit coupling. The free electrons' damping isn't calculated, but taken as 0.1 eV. The transitions between bands are smeared by 0.1 eV, and their lifetimes, which would smooth peaks and dips, are left out.", "A reflectance is a flat surface's at normal incidence, and the colour is that of its mirror reflection in daylight. They and ε are means over polarisations. The film is free-standing and has that mean ε, and the sunlight is AM1.5G. The sphere is far smaller than the wavelength, and a value for a range is a mean over photon energy.", "The lowest plasmon is taken as the first energy at which ε₁ rises through zero with an ε₂ under 2, or under 5 if that zero is sharp. The strongest peak of energy loss can lie far higher. Over 8 eV ε₁ often grazes zero, so the plasmon can be many eV wide, and another zero could have counted. Its energy hasn't been tested against measurement."], "values": {"unscreened_plasma_energy_of_free_electrons_eV": 3.24, "least_unscreened_plasma_energy_over_polarisations_eV": 2.09, "polarisation_of_plasmon_and_onset": "along a", "lowest_plasmon_eV": 18.48, "interband_onset_eV": null, "reflectance_percent": {"450 nm": 47, "550 nm": 53, "633 nm": 55, "650 nm": 55}, "permittivity_at_633_nm": {"ε1": 2.8, "ε2": 25}, "interband_ε2": {"0.5 eV": 23, "0.75 eV": 24, "1 eV": 27, "1.25 eV": 25, "1.5 eV": 26, "2 eV": 24, "3 eV": 15, "5 eV": 10}, "colour_CIELAB": {"L*": 77, "a*": 1, "b*": 5, "C*": 5}, "sunlight_absorbed_by_an_opaque_piece_percent": 47, "daylight_through_a_10_nm_film_percent": 22, "width_of_hyperbolic_range_eV": 0.06, "absorption_of_a_small_sphere_in_water_um2_per_um3": {"400 to 700 nm": 14, "700 to 1350 nm": 4.4}, "mean_interband_ε2_from_800_to_2500_nm": 25}, "structure": {"cell": {"a": 3.623, "b": 10.508, "c": 8.552}, "sites": [["Hf", "8f", 0, 0.1366, 0.0396], ["Zr", "4c", 0, 0.4404, 0.25], ["As", "4c", 0, 0.7289, 0.25]], "relaxed_in": "r²SCAN", "starting_structure": "a calculated one from the Alexandria database"}, "ground_state": {"method": "r²SCAN", "program": "dft", "energy_above_hull_meV_per_atom": 2, "magnetic_order": "none"}, "notes_on_the_results": {"notes": ["The free electrons' plasma energy is 3.24 eV (4.6 along a, 2.1 along b and 2.5 along c). The plasmon is given for light polarised along a, where the crystal conducts best. That polarisation's ε₁ first rises through zero at 0.95 eV, but with an ε₂ of 21 that is too damped to count as a plasmon. The lowest zero that is sharp, or has little loss, is the plasmon at 18.48 eV.", "Up to 8 eV, the mean ε₂ of the transitions between bands has a local peak of 27 at 1.7 eV. For light polarised along a, the ε₂ of the transitions between bands is already over 1 at 0.3 eV, the lowest energy that is looked at, so no onset is given. A clear window, in which it stays under 1 just above the plasmon, is looked for only where the plasmon lies under 5 eV.", "At 633 nm, depending on the polarisation, it reflects 52% along a, 61% along b and 51% along c, a contrast of 10 points.", "The absorption of a small sphere of it in water has no strong, clear peak between 0.5 and 5 eV, but rises to 46 μm² per μm³ by 5 eV. The sphere's plasmon needs ε₁ near −3.5 and a small ε₂.", "From 0.60 eV to 0.66 eV the crystal is hyperbolic: ε₁ is negative for one polarisation and positive for another, and in both larger in size than ε₂. The loss matters least at 0.65 eV, where ε is −24 + 22i along a, 26 + 24i along b and 22 + 31i along c. Its lower end is set by the positive ε₁, and just beyond it ε is 23 + 23i along b. Its upper end is set by the negative ε₁, and just beyond it ε is −21 + 22i along a."]}, "run_times": {"this_property": ["r²SCAN single point with independent-particle optics (8 atoms, 384 k-points, 157 bands, k·p interpolation between the k-points): 2.2 min on 4 vCPUs (AMD EPYC)."]}}